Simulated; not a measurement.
{"formula": "Sr2CaMoO6", "space_group": "Fm-3m", "property": "Seebeck coefficient against doping and temperature", "of": {"carriers": "electrons"}, "method": {"name": "Boltzmann equation at a constant relaxation time, on HSE06's bands with spin–orbit coupling, as our own script fitted them to its levels and r²SCAN's", "program": "The DFT code and BoltzTraP2 26.3.1", "known_error": "In our only tests with gaps over 1 eV in r²SCAN, on three oxides and TiCoSb, whose gaps reach 2.2 eV, it fell short of all 14 measured coefficients, typically by a third."}, "notes": ["BoltzTraP2 interpolated the bands from 70 k-points that symmetry leaves distinct, and misses further points near the edges by about 1 meV.", "Each mass is that of one parabolic band with as many electrons and the same conductivity or Seebeck coefficient.", "While one sign of carrier conducts, the coefficient depends on how the relaxation time changes with energy, and not on its length. The second set of values has scattering in proportion to the density of states, which in doped crystals missed measurements by more, nearly always falling short, and sometimes had the wrong sign.", "Doping only moves the Fermi level in the static crystal's bands, which is crude at 10²¹ per cm³. Phonon drag and polarons are left out, and whether the crystal can be so doped or so heated isn't calculated.", "The remaining notes are on the crystal's structure and ground state.", "A real form can lie above another if it is made at high pressure or temperature. DFT can also misrank two forms, as r²SCAN puts rutile above anatase, and hcp Co above bcc.", "The gap in r²SCAN is typically 20 to 30% too narrow, by our tests."], "caution": "Some of these results are doubtful; see the notes after them.", "structure": {"cell": {"a": 8.247}, "sites": [["Sr", "8c", 0.25, 0.25, 0.25], ["Ca", "4a", 0, 0, 0], ["Mo", "4b", 0.5, 0.5, 0.5], ["O", "24e", 0.2689, 0, 0]], "relaxed_in": "r²SCAN", "starting_structure": "a calculated one from the Materials Project"}, "values": {"net_doping_per_cm3": [1e+18, 1e+19, 1e+20, 1e+21], "seebeck_coefficient_microvolt_per_K": {"300 K": [-620, -423, -231, -83], "600 K": [-715, -517, -321, -143], "900 K": [-764, -566, -369, -179]}, "seebeck_coefficient_with_scattering_by_density_of_states_microvolt_per_K": {"300 K": [-565, -368, -180, -41], "600 K": [-656, -458, -263, -94], "900 K": [-709, -511, -315, -133]}, "conductivity_over_relaxation_time_1e18_per_ohm_m_s": {"300 K": [0.031, 0.31, 3.0, 28], "600 K": [0.028, 0.28, 2.8, 26], "900 K": [0.025, 0.25, 2.5, 24]}, "fermi_level_above_the_conduction_band_bottom_eV": {"300 K": [-0.12, -0.06, 0.0, 0.12], "600 K": [-0.3, -0.18, -0.06, 0.1], "900 K": [-0.5, -0.33, -0.14, 0.06]}, "conductivity_mass_in_electron_masses": {"300 K": [0.92, 0.92, 0.93, 1.0], "600 K": [1.0, 1.0, 1.0, 1.1], "900 K": [1.1, 1.1, 1.1, 1.2]}, "seebeck_mass_in_electron_masses": {"300 K": [2.7, 2.7, 2.7, 2.9], "600 K": [2.8, 2.8, 2.8, 2.8], "900 K": [2.7, 2.7, 2.7, 2.7]}, "highest_power_factor_over_relaxation_time_1e10_W_per_m_K2_s": {"300 K": 20, "600 K": 53, "900 K": 76}, "doping_at_that_power_factor_per_cm3": {"300 K": 4e+20, "600 K": 9e+20, "900 K": 1e+21}, "seebeck_coefficient_at_that_power_factor_microvolt_per_K": {"300 K": -129, "600 K": -148, "900 K": -179}, "gap_of_these_bands_eV": 3.41}, "ground_state": {"method": "r²SCAN", "program": "dft", "energy_above_hull_meV_per_atom": 68, "magnetic_order": "none"}, "notes_on_the_results": {"notes": ["The bands are r²SCAN's, corrected by a fit to HSE06's own levels at 52 k-points. Near the edges the fit misses a point that is left out of it by about 1 meV, on average.", "The bands have a gap of 3.41 eV, against a gap of 2.45 eV in r²SCAN with spin–orbit coupling.", "Within 0.3 eV of their bottom, the conduction bands have minima at X (3 valleys), at Γ (one valley, 0.18 eV higher) and at Γ (one valley, 0.28 eV higher). Valleys with a barrier of under 15 meV between them count as one.", "The highest power factor is sought among the dopings of 10¹⁷ to 10²¹ per cm³ that give the coefficient the carriers' own sign, and leave the Fermi level within 0.5 eV of the gap. At 900 K it is still rising at one of those limits.", "The remaining notes are on the crystal's structure and ground state.", "The crystal lies 68 meV per atom above another structure of this formula, a measured one (COD 1536764) in space group P2_1/c."]}, "run_times": {"this_property": ["r²SCAN+SOC single point with band energies, 4 runs (10 atoms, 4×4×4 k-mesh): from 9 s (bands at 4 k-points) to 18 s (bands at 20 k-points) on 4 vCPUs (AMD EPYC), summing to 48 s.", "r²SCAN+SOC single point with band energies (10 atoms, 4×4×4 k-mesh, bands at 67 k-points): 12 s on 16 vCPUs (AMD EPYC).", "Gaussian-process model of a hybrid's correction to the bands, 3 runs: 2 s each on 4 vCPUs (AMD EPYC), summing to 6 s.", "HSE06+SOC single point with band energies, 2 runs (10 atoms, 3×3×3 k-mesh, light settings): 43 s (bands at 20 k-points) and 45 s (bands at 28 k-points) on 16 vCPUs (AMD EPYC).", "BoltzTraP2, band interpolation and Boltzmann transport (10 atoms, 12 bands, 70 irreducible k-points): 9 s on 4 vCPUs (AMD EPYC).", "BoltzTraP2, band interpolation and search for valleys (10 atoms, 12 bands, 70 irreducible k-points): 4 s on 4 vCPUs (AMD EPYC).", "Together these used 31 vCPU-minutes."]}}